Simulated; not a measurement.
{"formula": "Y2AgZn4Al3", "space_group": "P-4m2", "property": "plasma frequency and Fermi velocity", "method": {"name": "r²SCAN", "program": "The DFT code and BoltzTraP2 26.3.1", "known_error": "In our tests on 28 metals, its plasma frequencies missed the measured ones by 13% in the median and were mostly too high, most of all in the magnets Fe and FeSn, at 1.7 and 2.6 times the measured."}, "notes": ["BoltzTraP2 interpolated the bands from 276 irreducible k-points. The sums over the Fermi surface are at 300 K, without spin–orbit coupling. The plasma frequency is Drude's, unscreened. All electrons are taken to have one mean free path λ, which isn't calculated. Correlations that make electrons heavier are left out."], "values": {"plasma_frequency_eV": 5.04, "rms_fermi_velocity_1e5_m_per_s": 7.25, "resistivity_times_mean_free_path_1e-16_ohm_m2": 14.9, "lowest_plasma_frequency_eV": 4.75, "highest_plasma_frequency_eV": 5.17, "resistivity_times_mean_free_path_along_best_axis_1e-16_ohm_m2": 13.8, "resistivity_times_mean_free_path_along_worst_axis_1e-16_ohm_m2": 17.4}, "structure": {"cell": {"a": 4.169, "c": 10.695}, "sites": [["Y", "2g", 0, 0.5, 0.256], ["Ag", "1a", 0, 0, 0], ["Zn", "1c", 0.5, 0.5, 0.5], ["Zn", "1d", 0, 0, 0.5], ["Zn", "2g", 0, 0.5, 0.8589], ["Al", "1b", 0.5, 0.5, 0], ["Al", "2g", 0, 0.5, 0.6338]], "relaxed_in": "r²SCAN", "starting_structure": "a calculated one from the Alexandria database"}, "ground_state": {"method": "r²SCAN", "program": "dft", "energy_above_hull_meV_per_atom": 56, "magnetic_order": "none"}, "notes_on_the_results": {"notes": ["The plasma frequency is 5.17 eV in the ab plane and 4.75 along c, with a root mean square of 5.04. On their own k-mesh, these sums have 0.34 states per eV and atom at the Fermi level.", "The resistivity times λ is 13.8 × 10⁻¹⁶ Ω m² in the ab plane and 17.4 along c, with a harmonic mean of 14.9."]}, "run_times": {"this_property": ["r²SCAN single point with band energies (10 atoms, 256 k-points, bands at 50 k-points): 21 s on 4 vCPUs (AMD EPYC).", "r²SCAN single point with band energies, 4 runs (10 atoms, 256 k-points): from 8 s (bands at 126 k-points) to 18 s (bands at 320 k-points) on 16 vCPUs (AMD EPYC), summing to 56 s.", "BoltzTraP2, band interpolation and Boltzmann transport, 3 runs (10 atoms, 6 bands): from 9 s (50 irreducible k-points) to 10 s (276 irreducible k-points) on 4 vCPUs (AMD EPYC), summing to 28 s.", "Together these used 18 vCPU-minutes."]}}